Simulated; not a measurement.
{"material": "amorphous SiO₂/largely crystalline HfO₂ with an oxide layer of Ge", "family": "dipole layers between amorphous silica and largely crystalline hafnia", "design": {"dopant": "Ge", "codopant": null, "share": 50}, "added_cations_1e14_per_cm2": {"Ge": 7.26}, "method": "Learned potentials made this structure. NEP89 quenched the two films, and PET-MAD relaxed them, and then, with every mass set to 25 u, melted the middle of the stack at 5000 K, held it at 3200 K for 4.5 ps, cooled it to 1400 K in 9 ps and then to 100 K, and relaxed it. r²SCAN at 500 eV (PAW, Γ point, dipole correction) then relaxed it for up to 12 steps, towards 0.12 eV/Å. Atoms tagged 0 stayed where the potentials put them, and those tagged 2 moved as one body. The undoped stacks' and crystalline oxides' values were calculated beforehand in the DFT code, with the same PAW files. A threshold shift is the vacuum step of a blank, which is the same stack with a layer of HfO₂, less this stack's.", "check_against_measurements": "This method missed its check: for six elements, differences between mean shifts were 0.32 V off, where 0.25 was allowed and predicting no change gives 0.44. That supports a large change's direction, and not its size. The other quantities are unchecked. No measured shift was compared for Ge.", "limits": "There is no silicon channel, gate metal or fixed charge, and the layer was put at the interface by hand. The potentials have no explicit long-range electrostatics. PET-MAD's energies favour large dipoles more than r²SCAN's do, so it probably exaggerates differences between layers. The slab's free faces can set its gap. The melt's height is fixed by an assumed volume for each oxide, which the added thickness mostly repeats.", "note": "This is one small glass. Its step scatters from glass to glass by 0.6 to 1.2 V, depending on the layer, so only the mean of many is a prediction. A state's shares are as the DFT code divides it among the atoms, and another division would give other shares.", "zero_of_the_shifts": "The blank only adds HfO₂ to HfO₂, which should shift nothing, yet its vacuum step lies 0.26 ± 0.05 V from that of the stack with no layer, for an unknown cause. So the zero of these shifts is unsure by about that much, and those from the blank were mostly more negative than the measured ones.", "threshold_shift_of_all_cells_V": {"mean": 0.011, "standard_error": 0.078, "cells": 122, "mean_from_the_stack_with_no_layer": 0.277}, "r2SCAN": {"vacuum_step_hafnia_less_silica_eV": -1.25, "slab_gap_eV": 3.695, "highest_filled_state_shares": {"O": 0.95, "Si": 0.0, "Hf": 0.05, "Ge": 0.0}, "lowest_empty_state_shares": {"O": 0.58, "Si": 0.02, "Hf": 0.09, "Ge": 0.3}, "threshold_shift_V": 0.147, "largest_force_left_eV_per_angstrom": 0.098, "dopants": {"Ge": {"effective_coordination_number": 3.96, "oxygen_bond_angstrom": 1.76, "share_of_its_oxygens_on_Si": 0.27, "share_of_its_oxygens_on_Hf": 0.54}}, "Si_O_Si_bridges": 44, "oxygens_on_one_Si": 8, "O_O_bonds": 0}, "structure_from_the_learned_potentials": {"cell_angstrom": [10.5, 10.5, 29.0], "elements": "O Si O Si O O Si Si O Si O Si O O O O Si O O O O Si Si O O O Si O O O O O Si O O O O Si O O O O Si O O Si Si Si O O O Si O O Si O O O O O O Si Si O O O O O Si Si Si Si O O O O O Hf O Hf O Hf O O O O Hf O O O Hf O O O Hf Hf O O O O O Hf O O O Hf O O O O O Hf Hf Hf Hf Hf Hf O O Hf O O O O Hf Hf O Hf O O Hf O Hf O O O O Hf Hf Hf O O O O O O O O O Ge Ge Ge O O Ge Ge Ge O Ge O O O Ge O O O O O", "tags": "110001111000001110101000011001101010100010010100000011001001111111111100121211121111221212211211111221221222122112122122212212122222111122121211111111111111111111111111", "positions_angstrom": [[4.28, 8.376, 17.348], [7.427, 2.968, 11.067], [5.775, 4.204, 5.462], [0.482, 7.724, 6.105], [7.397, 4.171, 7.472], [2.767, 3.475, 9.822], [7.917, 10.498, 11.519], [4.766, 6.745, 12.291], [7.586, 1.544, 11.824], [7.151, 4.893, 6.025], [1.87, 5.605, 8.34], [2.647, 4.184, 8.351], [4.549, 8.046, 6.363], [10.038, 4.964, 7.336], [7.005, 2.641, 9.55], [7.414, 5.339, 10.107], [6.49, 6.577, 9.681], [0.224, 9.252, 5.561], [7.696, 7.635, 9.49], [6.677, 8.81, 7.476], [9.563, 10.386, 11.608], [1.114, 0.074, 6.013], [10.056, 5.0, 5.705], [2.691, 8.866, 8.266], [0.391, 0.531, 7.381], [1.283, 4.689, 11.46], [2.011, 3.224, 11.249], [0.072, 7.45, 7.68], [1.223, 1.496, 5.232], [10.036, 5.75, 9.76], [2.209, 9.66, 13.052], [8.544, 4.627, 5.201], [2.235, 8.807, 9.823], [0.797, 4.043, 5.225], [1.05, 1.9, 11.318], [3.434, 2.932, 5.516], [7.205, 10.072, 10.09], [5.918, 7.465, 6.994], [4.088, 4.281, 7.615], [10.306, 6.548, 5.223], [3.428, 6.027, 11.774], [8.363, 1.619, 7.566], [0.286, 5.98, 8.361], [8.819, 3.837, 11.327], [2.669, 10.062, 6.066], [8.887, 5.408, 10.842], [9.507, 0.617, 8.189], [7.537, 9.067, 8.821], [5.611, 6.534, 8.286], [2.092, 7.518, 6.053], [8.942, 9.605, 8.294], [4.738, 3.371, 6.419], [0.645, 0.937, 14.992], [9.833, 1.343, 9.574], [7.131, 2.637, 7.956], [1.788, 3.089, 7.478], [9.047, 6.535, 12.029], [5.706, 2.26, 7.189], [6.842, 6.506, 6.057], [5.438, 5.684, 13.322], [3.499, 9.162, 10.78], [0.212, 0.644, 10.727], [5.979, 4.142, 13.294], [5.612, 7.009, 10.948], [3.034, 2.92, 12.47], [1.688, 7.325, 10.286], [7.322, 9.52, 12.684], [1.146, 9.971, 10.116], [3.682, 9.506, 12.353], [1.864, 6.228, 11.515], [1.808, 2.898, 5.841], [3.081, 8.616, 6.701], [8.118, 3.279, 16.682], [1.97, 8.975, 23.795], [0.706, 2.71, 17.535], [5.47, 8.973, 23.791], [0.017, 5.259, 18.245], [0.195, 6.752, 19.684], [9.138, 7.989, 19.696], [3.721, 2.576, 23.357], [3.24, 5.689, 18.074], [3.845, 9.071, 19.372], [3.318, 0.806, 14.785], [5.235, 7.515, 19.609], [3.723, 4.045, 21.966], [7.223, 4.044, 21.975], [3.72, 1.655, 19.666], [1.979, 6.532, 23.74], [1.716, 5.395, 20.21], [0.22, 4.048, 21.979], [7.22, 2.571, 23.362], [3.718, 0.26, 18.107], [8.387, 5.802, 16.707], [8.97, 6.531, 23.747], [4.164, 10.206, 16.259], [0.078, 1.417, 19.504], [5.318, 10.347, 20.108], [5.891, 10.068, 15.3], [7.409, 4.078, 14.021], [1.974, 3.724, 23.787], [7.225, 1.319, 21.776], [8.918, 4.555, 15.14], [3.729, 6.573, 21.781], [0.213, 1.322, 21.781], [10.05, 8.065, 16.96], [5.473, 5.162, 22.263], [0.218, 9.294, 21.982], [7.224, 6.572, 21.785], [1.643, 8.113, 18.795], [3.719, 9.293, 21.975], [8.969, 3.722, 23.795], [1.866, 4.259, 18.594], [8.535, 4.489, 18.399], [3.722, 7.824, 23.368], [4.982, 6.409, 17.768], [0.22, 7.827, 23.375], [8.971, 5.163, 22.271], [2.359, 10.437, 20.167], [5.472, 1.279, 23.727], [7.221, 7.824, 23.371], [3.72, 1.318, 21.776], [8.992, 0.278, 20.199], [7.223, 9.291, 21.977], [5.472, 6.529, 23.741], [7.344, 7.175, 19.741], [0.219, 2.575, 23.365], [0.365, 0.117, 18.05], [5.472, 10.407, 22.258], [0.223, 6.574, 21.79], [8.969, 8.975, 23.799], [1.969, 10.411, 22.264], [5.468, 3.721, 23.788], [7.121, 1.612, 16.185], [1.808, 2.596, 19.879], [5.117, 2.947, 14.051], [4.489, 0.423, 12.454], [1.969, 1.283, 23.732], [8.969, 10.411, 22.265], [7.213, 1.293, 19.649], [1.974, 5.164, 22.265], [5.142, 4.794, 16.426], [8.967, 1.28, 23.738], [8.842, 2.668, 19.297], [7.31, 0.632, 17.793], [5.117, 1.834, 16.422], [1.251, 6.955, 12.806], [3.527, 3.092, 18.146], [1.963, 9.284, 16.034], [10.49, 3.468, 14.908], [1.058, 2.462, 15.818], [1.181, 9.862, 14.465], [7.387, 9.664, 14.424], [7.84, 8.089, 15.029], [5.597, 2.428, 19.725], [3.923, 1.781, 13.447], [0.87, 9.07, 17.52], [4.19, 3.347, 16.526], [8.898, 5.51, 20.158], [8.405, 7.581, 16.613], [4.466, 8.202, 12.993], [7.126, 7.867, 17.762], [6.136, 3.681, 11.758], [10.118, 7.242, 13.305], [10.26, 8.902, 13.983], [9.779, 6.236, 14.629], [2.659, 3.274, 15.601], [6.716, 5.447, 18.804], [8.229, 0.614, 14.885]]}, "structure_after_r2SCAN": {"cell_angstrom": [10.5, 10.5, 29.0], "elements": "O Si O Si O O Si Si O Si O Si O O O O Si O O O O Si Si O O O Si O O O O O Si O O O O Si O O O O Si O O Si Si Si O O O Si O O Si O O O O O O Si Si O O O O O Si Si Si Si O O O O O Hf O Hf O Hf O O O O Hf O O O Hf O O O Hf Hf O O O O O Hf O O O Hf O O O O O Hf Hf Hf Hf Hf Hf O O Hf O O O O Hf Hf O Hf O O Hf O Hf O O O O Hf Hf Hf O O O O O O O O O Ge Ge Ge O O Ge Ge Ge O Ge O O O Ge O O O O O", "tags": "110001111000001110101000011001101010100010010100000011001001111111111100121211121111221212211211111221221222122112122122212212122222111122121211111111111111111111111111", "positions_angstrom": [[4.163, 8.294, 17.302], [7.398, 2.952, 11.066], [5.775, 4.204, 5.462], [0.482, 7.724, 6.105], [7.397, 4.171, 7.472], [2.763, 3.464, 9.814], [7.889, 10.49, 11.517], [4.728, 6.702, 12.273], [7.547, 1.533, 11.832], [7.151, 4.893, 6.025], [1.87, 5.605, 8.34], [2.647, 4.184, 8.351], [4.549, 8.046, 6.363], [10.038, 4.964, 7.336], [6.998, 2.623, 9.544], [7.409, 5.326, 10.073], [6.487, 6.572, 9.682], [0.224, 9.252, 5.561], [7.687, 7.638, 9.494], [6.677, 8.81, 7.476], [9.535, 10.385, 11.597], [1.114, 0.074, 6.013], [10.056, 5.0, 5.705], [2.691, 8.866, 8.266], [0.391, 0.531, 7.381], [1.26, 4.66, 11.442], [2.002, 3.204, 11.238], [0.072, 7.45, 7.68], [1.223, 1.496, 5.232], [10.03, 5.727, 9.75], [2.158, 9.6, 13.022], [8.544, 4.627, 5.201], [2.209, 8.793, 9.817], [0.797, 4.043, 5.225], [1.049, 1.875, 11.321], [3.434, 2.932, 5.516], [7.195, 10.079, 10.075], [5.918, 7.465, 6.994], [4.088, 4.281, 7.615], [10.306, 6.548, 5.223], [3.402, 6.013, 11.694], [8.363, 1.619, 7.566], [0.286, 5.98, 8.361], [8.79, 3.818, 11.315], [2.669, 10.062, 6.066], [8.87, 5.385, 10.82], [9.507, 0.617, 8.189], [7.537, 9.067, 8.821], [5.611, 6.534, 8.286], [2.092, 7.518, 6.053], [8.942, 9.605, 8.294], [4.738, 3.371, 6.419], [0.569, 0.895, 14.888], [9.837, 1.345, 9.57], [7.131, 2.637, 7.956], [1.788, 3.089, 7.478], [9.022, 6.524, 11.99], [5.706, 2.26, 7.189], [6.842, 6.506, 6.057], [5.347, 5.621, 13.317], [3.477, 9.121, 10.772], [0.198, 0.63, 10.726], [5.919, 4.091, 13.268], [5.624, 6.979, 10.965], [3.032, 2.901, 12.453], [1.63, 7.322, 10.28], [7.266, 9.496, 12.65], [1.124, 9.959, 10.104], [3.642, 9.455, 12.348], [1.83, 6.204, 11.493], [1.808, 2.898, 5.841], [3.081, 8.616, 6.701], [8.055, 3.196, 16.624], [1.828, 8.851, 23.757], [0.608, 2.611, 17.464], [5.328, 8.849, 23.753], [-0.105, 5.144, 18.205], [0.06, 6.631, 19.656], [9.005, 7.865, 19.61], [3.579, 2.452, 23.319], [3.129, 5.593, 18.045], [3.715, 8.974, 19.315], [3.228, 0.754, 14.755], [5.106, 7.416, 19.57], [3.581, 3.921, 21.928], [7.081, 3.92, 21.937], [3.594, 1.552, 19.636], [1.837, 6.408, 23.701], [1.588, 5.279, 20.167], [0.078, 3.924, 21.94], [7.078, 2.447, 23.323], [3.606, 0.173, 18.07], [8.292, 5.723, 16.671], [8.828, 6.407, 23.708], [4.057, 10.132, 16.227], [-0.057, 1.309, 19.467], [5.183, 10.243, 20.071], [5.775, 9.99, 15.236], [7.36, 4.049, 13.964], [1.832, 3.6, 23.749], [7.083, 1.195, 21.737], [8.857, 4.495, 15.104], [3.587, 6.449, 21.743], [0.071, 1.198, 21.742], [9.912, 8.014, 16.85], [5.331, 5.038, 22.225], [0.076, 9.17, 21.943], [7.082, 6.448, 21.746], [1.488, 8.0, 18.731], [3.577, 9.169, 21.936], [8.827, 3.598, 23.757], [1.748, 4.153, 18.548], [8.421, 4.394, 18.347], [3.58, 7.7, 23.33], [4.862, 6.316, 17.725], [0.078, 7.703, 23.336], [8.829, 5.039, 22.233], [2.227, 10.314, 20.12], [5.33, 1.155, 23.689], [7.079, 7.7, 23.333], [3.578, 1.194, 21.737], [8.855, 0.178, 20.157], [7.081, 9.167, 21.938], [5.33, 6.405, 23.702], [7.208, 7.067, 19.704], [0.077, 2.451, 23.327], [0.228, 0.019, 18.003], [5.33, 10.283, 22.22], [0.081, 6.45, 21.751], [8.827, 8.85, 23.761], [1.827, 10.286, 22.226], [5.326, 3.597, 23.75], [7.032, 1.544, 16.144], [1.673, 2.487, 19.836], [5.103, 2.866, 14.023], [4.445, 0.374, 12.45], [1.827, 1.159, 23.694], [8.827, 10.287, 22.226], [7.083, 1.202, 19.615], [1.832, 5.04, 22.227], [5.054, 4.702, 16.389], [8.825, 1.156, 23.7], [8.709, 2.568, 19.25], [7.167, 0.566, 17.75], [5.022, 1.747, 16.402], [1.224, 6.887, 12.809], [3.421, 2.994, 18.122], [1.853, 9.23, 15.997], [10.431, 3.418, 14.851], [0.986, 2.396, 15.754], [1.105, 9.808, 14.419], [7.286, 9.588, 14.393], [7.712, 7.998, 14.976], [5.467, 2.331, 19.704], [3.874, 1.727, 13.437], [0.726, 8.973, 17.466], [4.1, 3.26, 16.513], [8.769, 5.404, 20.118], [8.268, 7.499, 16.57], [4.42, 8.15, 12.987], [6.985, 7.77, 17.715], [6.091, 3.667, 11.723], [10.083, 7.184, 13.283], [10.195, 8.848, 13.924], [9.704, 6.181, 14.596], [2.585, 3.216, 15.566], [6.597, 5.349, 18.759], [8.147, 0.512, 14.886]]}, "run_times": ["melt and quench of 2 cells with the learned potential PET-MAD, 64 runs (168 atoms): 2,081 to 5,471 s each on 4 vCPUs (AMD EPYC, Intel Xeon).", "r²SCAN relaxation, 127 runs (168 atoms): 105 to 749 s each on 16 vCPUs (AMD EPYC, Intel Xeon).", "HSE06 single point, 4 runs (168 atoms): 431 to 1,491 s each on 16 vCPUs (AMD EPYC, Intel Xeon)."]}